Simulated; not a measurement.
{"formula": "C14H12ClNO2", "space_group": "P-1", "property": "effective masses", "method": {"name": "r²SCAN+rVV10 without spin–orbit coupling or phonons, as the bare bands' conductivity masses, averaged over each edge's carriers at 300 K", "program": "The DFT code and BoltzTraP2 26.3.1"}, "notes": ["A carrier's mass is the harmonic mean over directions.", "The distance to the next band is the least at one k-point, among the states within 0.1 eV of the edge.", "A density-of-states mass gives the effective density of states at 300 K, and can lie under the conductivity mass where a band isn't parabolic.", "Values are capped at 50 mₑ. A heavier mass is only rough, and the interpolation's noise can make it far too light.", "Coordinates of k are in the reciprocal axes of the conventional cell.", "The remaining notes are on the crystal's structure and ground state.", "In a crystal of molecules, the gap in r²SCAN+rVV10 was typically 35 to 45% narrower than by G₀W₀ in our tests."], "caution": "The crystal's structure or ground state is in some doubt; see the notes after the results.", "structure": {"cell": {"a": 6.824, "b": 7.11, "c": 13.761, "alpha": 78.1, "beta": 72.96, "gamma": 67.42}, "sites": [["C", "2i", 0.0394, 0.3974, 0.3919], ["C", "2i", 0.1349, -0.025, 0.2399], ["C", "2i", -0.0292, 0.7437, 0.8876], ["C", "2i", 0.1545, 0.1549, 0.183], ["C", "2i", 0.1125, 0.543, 0.3171], ["C", "2i", 0.006, 0.1081, 0.7765], ["C", "2i", 0.1149, 0.8259, 0.901], ["C", "2i", 0.135, 0.0096, 0.8483], ["C", "2i", 0.1936, 0.2155, 0.4244], ["C", "2i", 0.1929, 0.5658, 0.5643], ["C", "2i", 0.3389, 0.4987, 0.2792], ["C", "2i", 0.2846, 0.1041, 0.8627], ["C", "2i", 0.415, 0.1751, 0.3861], ["C", "2i", 0.4859, 0.3196, 0.3139], ["H", "2i", -0.0419, 0.6018, 0.931], ["H", "2i", 0.2235, 0.9012, 0.299], ["H", "2i", 0.2649, 0.2193, 0.195], ["H", "2i", 0.1349, 0.1061, 0.4806], ["H", "2i", 0.1925, 0.2846, 0.6935], ["H", "2i", 0.1961, 0.2657, 0.8742], ["H", "2i", 0.3558, 0.0266, 0.9275], ["H", "2i", 0.3978, 0.6051, 0.2209], ["H", "2i", 0.4034, 0.6571, 0.4631], ["H", "2i", 0.3408, 0.709, 0.7164], ["H", "2i", 0.419, 0.0984, 0.7949], ["H", "2i", 0.4676, 0.9659, 0.5881], ["O", "2i", 0.2407, 0.7057, 0.4919], ["O", "2i", 0.3405, 0.4132, 0.5922], ["N", "2i", 0.0368, 0.2847, 0.7186], ["Cl", "2i", 0.2807, 0.6845, -0.015]], "relaxed_in": "r²SCAN+rVV10", "starting_structure": "a measured one from the Crystallography Open Database"}, "values": {"electron_mass_mₑ": 13, "electron_masses_by_direction_mₑ": {"at 4° from a": 5.1, "at 6° from the normal to the ac plane": 38, "normal to the ab plane": "over 50"}, "electron_density_of_states_mass_mₑ": 12, "effective_density_of_conduction_states_at_300_K_per_cm3": 1e+21, "conduction_bottom_at": "Γ", "distance_to_the_next_conduction_band_eV": 0.06, "hole_mass_mₑ": 6.7, "hole_masses_by_direction_mₑ": {"at 11° from [01−1]": 3.4, "at 27° from [1−1−1]": 12, "at 8° from a": 15}, "hole_density_of_states_mass_mₑ": 8.1, "effective_density_of_valence_states_at_300_K_per_cm3": 5.8e+20, "valence_top_at": "near k = (0.32, 0.16, 0.18)", "distance_to_the_next_valence_band_eV": 0.02}, "ground_state": {"method": "r²SCAN+rVV10", "program": "dft", "energy_above_hull_meV_per_atom": 210, "magnetic_order": "none"}, "notes_on_the_results": {"notes": ["Electrons, whose edge lies at Γ: 5.11 mₑ at 4° from a, 37.9 at 6° from the normal to the ac plane and 460 normal to the ab plane, with a harmonic mean of 13.4. Their density-of-states mass, with all bands and valleys, is 11.6 mₑ. At the edge's own wavevector, the next band lies 0.10 eV higher. Among the states within 0.1 eV of the edge, that vertical distance falls to about 0.06 eV.", "The remaining notes are on the crystal's structure and ground state.", "The crystal's relaxation moved far from the starting structure."], "on_the_method": {"known_error": "We have no test on crystals of molecules or on bands as narrow as its electrons' and holes', whose masses depend strongly on the functional, and whose real carriers often hop as small polarons."}}, "run_times": {"this_property": ["r²SCAN+rVV10 single point with band energies, 6 runs (60 atoms, 18 k-points): from 10 s (bands at 1 k-point) to 59 s (bands at 320 k-points) on 16 vCPUs (Intel Xeon), summing to 3.7 min.", "BoltzTraP2, band interpolation and Boltzmann transport (60 atoms, 4 bands, 454 irreducible k-points): 7 s on 4 vCPUs (AMD EPYC).", "Together these used 59 vCPU-minutes."]}}